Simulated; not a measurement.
{"subject": "Diffusion of the Ta interstitial along the (10-12) twin boundary of TaN (WC type)", "series": ["Interstitials diffusing along the (10-12) twin boundary of TaN (WC type), in which the moving element changes", "Diffusion of the Ta interstitial along grain boundaries of TaN (WC type), in which the boundary changes"], "method": "Plane-wave PAW r²SCAN, at a cutoff of 510 eV, with no spin–orbit coupling, zero-point energy, tunnelling or entropy. The periodic cell has 176 sites and one defect, 8.3 Å from its images. Its size is fixed, as are the atoms at its second boundary, 14.3 Å away. The perfect crystal's cell has 128 sites, and meshes that are about as dense. The perfect crystal's lowest form was also relaxed in r²SCAN in a cell of 432 sites. That changes its lowest energy by -1.09 eV in r²SCAN, and the segregation energies count from there. PBEsol and RPBE take r²SCAN's change. The perfect crystal's barriers are still the smaller cell's. A learned potential proposed the defect's forms and the hops between them, some of several atoms at once, within about 4.5 Å of the boundary. An optimiser of ours then relaxed on r²SCAN's forces the forms that might be lowest, and the forms and saddles of the lowest routes, aiming at 0.03 eV/Å, on 5 k-points and with a Gaussian smearing of 0.25 eV. Those runs had no spin. Hops in which atoms pass from site to site in a ring round the cell were left out. Each relaxed hop was traced from end to end, in steps that move no atom by more than about 1 Å, so a short one may have no points but its ends and its top. No frequencies were calculated. Each energy is a single point on 29 k-points, with a search for lower electronic states, extrapolated from a smearing of 0.15 eV. There the program solves a few k-points and interpolates to the rest, and the search's trials take a coarser mesh. The other methods are such single points on r²SCAN's deciding structures, on 29 k-points, scaled to their own volume of TaN: PBEsol (480 eV, lengths × 0.9954) and RPBE (480 eV, lengths × 1.0098). Lengths, charges and moments are r²SCAN's. A route is a chain of hops that carries the defect on without end, at least partly along the named direction, and its migration barrier is its highest point over that defect's lowest form. Of the host's atoms only Ta was sent from site to site, so forms and routes with antisites weren't sought, though any that turned up count. They could raise or lower the barrier. The clean boundary has the crystal's composition, and a strongly bound defect may mean that a real one doesn't. Each migration barrier counts from the lowest state in its own cell, so where the boundary binds the mover it can have a higher one than the crystal and still carry more.", "known_errors": "In random cases without a gap, a second search, twice as hard and on another potential, changed the easiest direction's value by 0.03 eV on average (2% of the mean value), and by over 0.1 eV in 4 of 32, and the other direction's by 0.02 eV on average (1% of the mean value), and by over 0.1 eV in 3 of 32. In tests, mostly of metals' grain boundaries, a new search in a cell of about twice the area changed the easiest direction's value by 0.15 eV on average (8% of the mean value), and by over 0.1 eV in 7 of 12, and the other direction's by 0.13 eV on average (6% of the mean value), and by over 0.1 eV in 3 of 11. One ordered boundary or interface at 0 K isn't a real one, which is more disordered and has many routes. ", "lab_check": "Too few measurements could be compared to pass or fail our migration barriers in conducting compounds. The mean error of r²SCAN was 1.56 eV for 3 loosely measured activation energies of guests in films of TiN (205% of their size, with all of ours too high). Such measurements disagree widely, and a film may have open gaps between its grains.", "clean_boundary": {"method": "r²SCAN", "crystal": "WC type", "disorientation_deg": 82.25, "energy_J_m2": 1.331, "excess_volume_A": 0.49, "work_of_separation_J_m2": 5.27, "roomiest_hole_radius_A": 2.19, "roomiest_hole_radius_in_the_bulk_A": 1.84, "repeat_in_coincidence_cells": 1, "found_by": "A search of 13,492 trials on interatomic potentials, ranked by the learned PET-MAD, varied the grains' slide, the boundary's number of atoms and its repeat, at the crystal's composition. r²SCAN relaxed the lowest candidates, and this is the lowest of those that ended soundly, or the simplest that ties with it."}, "in_the_perfect_crystal": [{"defect": "the Ta interstitial", "searched": {"PET-MAD": {"starts": 58, "forms": 9, "paths": 821}, "r²SCAN": {"forms": 8, "paths": 4, "further_tops_looked_at": 8}}, "forms": [{"form": "A", "Ta_atom_farthest_off_a_site": {"neighbours_A": {"N": [2.0, 2.0, 2.03], "Ta": [2.44, 2.56]}, "next_atom_beyond_those_A": 3.23, "Voronoi_volume_A3": 12.4, "from_the_nearest_Ta_site_A": 1.28, "Bader_charge_e": 1.31}, "host_atoms_well_off_their_sites": 2, "over_the_lowest_form_eV": {"r²SCAN": 0.0}}, {"form": "B", "Ta_atom_farthest_off_a_site": {"neighbours_A": {"N": [2.0, 2.02, 2.02], "Ta": [2.41, 2.41]}, "next_atom_beyond_those_A": 3.28, "Voronoi_volume_A3": 12.0, "from_the_nearest_Ta_site_A": 1.44, "Bader_charge_e": 1.35}, "host_atoms_well_off_their_sites": 3, "over_the_lowest_form_eV": {"r²SCAN": 0.21}}, {"form": "C", "Ta_atom_farthest_off_a_site": {"neighbours_A": {"N": [1.99, 1.99, 2.06], "Ta": [2.37, 2.37]}, "next_atom_beyond_those_A": 3.27, "Voronoi_volume_A3": 11.8, "from_the_nearest_Ta_site_A": 1.44, "Bader_charge_e": 1.33}, "host_atoms_well_off_their_sites": 3, "over_the_lowest_form_eV": {"r²SCAN": 0.39}}, {"form": "D", "Ta_atom_farthest_off_a_site": {"neighbours_A": {"N": [1.9, 2.08, 2.11], "Ta": [2.29, 2.3]}, "next_atom_beyond_those_A": 2.98, "Voronoi_volume_A3": 11.5, "from_the_nearest_Ta_site_A": 1.16, "Bader_charge_e": 1.11}, "host_atoms_well_off_their_sites": 2, "over_the_lowest_form_eV": {"r²SCAN": 0.95}}, {"form": "E", "Ta_atom_farthest_off_a_site": {"neighbours_A": {"N": [2.06, 2.28, 2.31], "Ta": [2.35, 2.37, 2.39, 2.42]}, "next_atom_beyond_those_A": 2.91, "Voronoi_volume_A3": 11.6, "from_the_nearest_Ta_site_A": 1.9, "Bader_charge_e": 0.15}, "host_atoms_well_off_their_sites": 2, "over_the_lowest_form_eV": {"r²SCAN": 1.35}}, {"form": "F", "Ta_atom_farthest_off_a_site": {"neighbours_A": {"N": [1.81, 2.15, 2.17], "Ta": [2.36, 2.36, 2.38, 2.38]}, "next_atom_beyond_those_A": 2.72, "Voronoi_volume_A3": 10.1, "from_the_nearest_Ta_site_A": 2.05, "Bader_charge_e": 0.37}, "host_atoms_well_off_their_sites": 1, "over_the_lowest_form_eV": {"r²SCAN": 1.7}}, {"form": "G", "Ta_atom_farthest_off_a_site": {"neighbours_A": {"N": [1.78, 2.14, 2.14], "Ta": [2.36, 2.36, 2.39, 2.39]}, "next_atom_beyond_those_A": 2.68, "Voronoi_volume_A3": 9.8, "from_the_nearest_Ta_site_A": 2.01, "Bader_charge_e": 0.4}, "host_atoms_well_off_their_sites": 1, "over_the_lowest_form_eV": {"r²SCAN": 1.92}}, {"form": "H", "Ta_atom_farthest_off_a_site": {"neighbours_A": {"N": [1.85, 2.07], "Ta": [2.23, 2.23]}, "next_atom_beyond_those_A": 2.54, "Voronoi_volume_A3": 11.0, "from_the_nearest_Ta_site_A": 1.5, "Bader_charge_e": 0.89}, "host_atoms_well_off_their_sites": 1, "over_the_lowest_form_eV": {"r²SCAN": 3.4}}], "main_hops": [{"hop": 1, "between_forms": ["A", "A"], "atoms_that_move_A": [["Ta", 1.04], ["Ta", 1.03]], "Ta_at_the_top": {"neighbours_A": {"N": [2.04, 2.1]}, "next_atom_beyond_those_A": 2.33, "Voronoi_volume_A3": 11.8, "Bader_charge_e": 0.96}, "top_over_its_two_ends_eV": {"r²SCAN": [0.29, 0.29]}, "top_over_the_lowest_form_eV": {"r²SCAN": 0.29}}], "lowest_route_in_any_direction": {"hops_in_a_repeat": 2, "repeat_A": 5.77, "highest_hop": 1, "migration_barrier_eV": {"r²SCAN": 0.29, "PBEsol": 0.21, "RPBE": 0.29}}}], "at_the_boundary": [{"defect": "the Ta interstitial", "searched": {"PET-MAD": {"starts": 141, "forms": 31, "paths": 676}, "r²SCAN": {"forms": 10, "paths": 9, "further_tops_looked_at": 7}}, "forms": [{"form": "A", "Ta_atom_farthest_off_a_site": {"height_A": 0.87, "neighbours_A": {"N": [1.97, 1.97, 2.06]}, "next_atom_beyond_those_A": 2.32, "Voronoi_volume_A3": 9.7, "from_the_nearest_Ta_site_A": 1.29, "Bader_charge_e": 1.84}, "host_atoms_well_off_their_sites": 2, "over_the_lowest_form_eV": {"r²SCAN": 0.0}}, {"form": "B", "Ta_atom_farthest_off_a_site": {"height_A": 0.79, "neighbours_A": {"N": [2.02, 2.1, 2.25, 2.46, 2.48], "Ta": [2.45]}, "next_atom_beyond_those_A": 2.61, "Voronoi_volume_A3": 12.0, "from_the_nearest_Ta_site_A": 1.29, "Bader_charge_e": 1.26}, "host_atoms_well_off_their_sites": 3, "over_the_lowest_form_eV": {"r²SCAN": 1.55}}, {"form": "C", "Ta_atom_farthest_off_a_site": {"height_A": 0.88, "neighbours_A": {"N": [1.96, 1.96, 2.06]}, "next_atom_beyond_those_A": 2.3, "Voronoi_volume_A3": 9.6, "from_the_nearest_Ta_site_A": 1.31, "Bader_charge_e": 1.85}, "host_atoms_well_off_their_sites": 3, "over_the_lowest_form_eV": {"r²SCAN": 1.59}}, {"form": "D", "Ta_atom_farthest_off_a_site": {"height_A": 0.94, "neighbours_A": {"N": [1.96, 1.97, 2.04]}, "next_atom_beyond_those_A": 2.39, "Voronoi_volume_A3": 11.1, "from_the_nearest_Ta_site_A": 1.38, "Bader_charge_e": 1.46}, "host_atoms_well_off_their_sites": 3, "over_the_lowest_form_eV": {"r²SCAN": 1.91}}, {"form": "E", "Ta_atom_farthest_off_a_site": {"height_A": 0.94, "neighbours_A": {"N": [1.97, 1.99, 2.04]}, "next_atom_beyond_those_A": 2.27, "Voronoi_volume_A3": 9.7, "from_the_nearest_Ta_site_A": 1.37, "Bader_charge_e": 1.77}, "host_atoms_well_off_their_sites": 3, "over_the_lowest_form_eV": {"r²SCAN": 1.99}}, {"form": "F", "Ta_atom_farthest_off_a_site": {"height_A": 0.89, "neighbours_A": {"N": [1.96, 2.01, 2.06]}, "next_atom_beyond_those_A": 2.28, "Voronoi_volume_A3": 10.8, "from_the_nearest_Ta_site_A": 1.32, "Bader_charge_e": 1.58}, "host_atoms_well_off_their_sites": 3, "over_the_lowest_form_eV": {"r²SCAN": 2.29}}, {"form": "G", "Ta_atom_farthest_off_a_site": {"height_A": 1.87, "neighbours_A": {"N": [1.93, 1.94, 1.98, 2.19]}, "next_atom_beyond_those_A": 2.53, "Voronoi_volume_A3": 11.0, "from_the_nearest_Ta_site_A": 1.49}, "host_atoms_well_off_their_sites": 2, "over_the_lowest_form_eV": {"r²SCAN": 2.36}}, {"form": "H", "Ta_atom_farthest_off_a_site": {"height_A": 1.53, "neighbours_A": {"N": [1.93, 2.13, 2.15]}, "next_atom_beyond_those_A": 2.56, "Voronoi_volume_A3": 11.9, "from_the_nearest_Ta_site_A": 2.18, "Bader_charge_e": 0.91}, "host_atoms_well_off_their_sites": 2, "over_the_lowest_form_eV": {"r²SCAN": 2.4}}, {"form": "I", "Ta_atom_farthest_off_a_site": {"height_A": 1.46, "neighbours_A": {"N": [1.89, 2.01, 2.07, 2.13]}, "next_atom_beyond_those_A": 2.49, "Voronoi_volume_A3": 10.5, "from_the_nearest_Ta_site_A": 2.05, "Bader_charge_e": 1.59}, "host_atoms_well_off_their_sites": 1, "over_the_lowest_form_eV": {"r²SCAN": 3.46}}], "main_hops": [{"hop": 1, "between_forms": ["A", "F"], "atoms_that_move_A": [["N", 1.74]], "N_at_the_top": {"height_A": 1.3, "neighbours_A": {"Ta": [2.0, 2.02, 2.22, 2.27, 2.54], "N": [2.46]}, "next_atom_beyond_those_A": 2.91, "Voronoi_volume_A3": 11.8, "Bader_charge_e": -1.71}, "top_over_its_two_ends_eV": {"r²SCAN": [2.46, 0.17]}, "top_over_the_lowest_form_eV": {"r²SCAN": 2.46}}, {"hop": 2, "between_forms": ["F", "D"], "atoms_that_move_A": [["N", 1.46]], "N_at_the_top": {"height_A": 0.28, "neighbours_A": {"Ta": [2.01, 2.1, 2.12, 2.21]}, "next_atom_beyond_those_A": 2.72, "Voronoi_volume_A3": 12.3, "Bader_charge_e": -1.66}, "top_over_its_two_ends_eV": {"r²SCAN": [0.71, 1.08]}, "top_over_the_lowest_form_eV": {"r²SCAN": 3.0}}, {"hop": 3, "between_forms": ["D", "H"], "atoms_that_move_A": [["Ta", 1.56]], "Ta_at_the_top": {"height_A": 1.31, "neighbours_A": {"N": [1.89, 2.01]}, "next_atom_beyond_those_A": 2.37, "Voronoi_volume_A3": 11.9, "Bader_charge_e": 1.21}, "top_over_its_two_ends_eV": {"r²SCAN": [1.23, 0.74]}, "top_over_the_lowest_form_eV": {"r²SCAN": 3.14}}, {"hop": 4, "between_forms": ["A", "G"], "atoms_that_move_A": [["Ta", 1.81], ["Ta", 1.45], ["Ta", 1.0]], "Ta_at_the_top": {"height_A": 0.55, "neighbours_A": {"N": [1.98]}, "next_atom_beyond_those_A": 2.47, "Voronoi_volume_A3": 15.5, "Bader_charge_e": 0.01}, "top_over_its_two_ends_eV": {"r²SCAN": [3.29, 0.93]}, "top_over_the_lowest_form_eV": {"r²SCAN": 3.29}}, {"hop": 5, "between_forms": ["G", "I"], "atoms_that_move_A": [["Ta", 1.25]], "Ta_at_the_top": {"height_A": 1.89, "neighbours_A": {"N": [1.96, 2.17, 2.18]}, "next_atom_beyond_those_A": 2.46, "Voronoi_volume_A3": 12.4, "Bader_charge_e": 1.23}, "top": "Its higher end, as no barrier was found between the two.", "top_over_its_two_ends_eV": {"r²SCAN": [1.1, 0.0]}, "top_over_the_lowest_form_eV": {"r²SCAN": 3.46}}, {"hop": 6, "between_forms": ["A", "I"], "atoms_that_move_A": [["Ta", 1.52]], "Ta_at_the_top": {"height_A": 1.41, "neighbours_A": {"N": [1.89, 2.01, 2.03]}, "next_atom_beyond_those_A": 2.3, "Voronoi_volume_A3": 10.5, "Bader_charge_e": 1.59}, "top_over_its_two_ends_eV": {"r²SCAN": [3.47, 0.02]}, "top_over_the_lowest_form_eV": {"r²SCAN": 3.47}}], "lowest_route_along_[1-210]": {"hops_in_a_repeat": 6, "repeat_A": {"[1-210]": 2.94, "[10-1-1]": 0.0}, "highest_hop": 3, "migration_barrier_eV": {"r²SCAN": 3.14, "PBEsol": 2.96, "RPBE": 2.77}}, "lowest_route_along_[10-1-1]": {"hops_in_a_repeat": 3, "repeat_A": {"[1-210]": 0.0, "[10-1-1]": 5.85}, "highest_hop": 6, "migration_barrier_eV": {"r²SCAN": 3.47, "PBEsol": 3.38, "RPBE": 3.05}}}], "result": {"in the perfect crystal": {"migration_barrier_eV": {"r²SCAN": 0.29, "PBEsol": 0.21, "RPBE": 0.29}}, "along [1-210]": {"migration_barrier_eV": {"r²SCAN": 3.14, "PBEsol": 2.96, "RPBE": 2.77}}, "along [10-1-1]": {"migration_barrier_eV": {"r²SCAN": 3.47, "PBEsol": 3.38, "RPBE": 3.05}}, "segregation_energy_eV_negative_if_bound": {"r²SCAN": -9.08, "PBEsol": -8.84, "RPBE": -7.89}, "easiest_top_over_the_lowest_state_in_the_perfect_crystal_eV": {"r²SCAN": -5.93, "PBEsol": -5.88, "RPBE": -5.11}, "easiest_direction_less_the_perfect_crystal_eV": {"r²SCAN": 2.85, "PBEsol": 2.75, "RPBE": 2.48}, "agreement": "The methods agree on the sign. In r²SCAN, PBEsol and RPBE the migration barrier is higher along the boundary. They span 0.37 eV, or 13% of the largest.", "with_the_segregation_energy_counted": {"about": "That difference plus the segregation energy is the change in the activation energy of the flux that this defect carries, while it's dilute and in equilibrium with the perfect crystal. A strongly bound one soon fills its sites, and then gains less. Another defect may carry more.", "easiest_direction_less_the_perfect_crystal_eV": {"r²SCAN": -6.22, "PBEsol": -6.09, "RPBE": -5.41}, "agreement": "The methods agree on the sign. In r²SCAN, PBEsol and RPBE that flux has a lower activation energy along the boundary. They span 0.81 eV, or 13% of the largest."}, "log10_rates": {"about": "The common logarithm of (kT/h) exp(−E/kT), per second, with that migration barrier as E. The prefactor is assumed, and entropies and correlation are left out, so it may be off by a few powers of ten. It's for a defect that is already there.", "at_100_C": {"easiest direction": {"r²SCAN": -29.5, "PBEsol": -27.1, "RPBE": -24.5, "spread": 5.0}, "perfect crystal": {"r²SCAN": 9.0, "PBEsol": 10.1, "RPBE": 9.0, "spread": 1.1}}, "at_400_C": {"easiest direction": {"r²SCAN": -10.4, "PBEsol": -9.0, "RPBE": -7.6, "spread": 2.8}, "perfect crystal": {"r²SCAN": 11.0, "PBEsol": 11.6, "RPBE": 11.0, "spread": 0.6}}}}, "structures": {"of": "the Ta interstitial, at the boundary, relaxed in r²SCAN", "cell_A": [[5.873, 5.8473, 0.0], [-5.873, 5.8473, 0.0], [0.0, 0.0, 28.5803]], "boundary_at_z_A": 14.29, "symbols": "N N N N N N N N N N N N Ta Ta Ta Ta Ta Ta Ta Ta Ta Ta Ta Ta N N N N N N N N N N N N N N N N N N N N N N N N N N N N N N N N N N N N N N N N N N N N N N N N N N N N N N N N N N N N N N N N N N N N N N N N N N N N Ta Ta Ta Ta Ta Ta Ta Ta Ta Ta Ta Ta Ta Ta Ta Ta Ta Ta Ta Ta Ta Ta Ta Ta Ta Ta Ta Ta Ta Ta Ta Ta Ta Ta Ta Ta Ta Ta Ta Ta Ta Ta Ta Ta Ta Ta Ta Ta Ta Ta Ta Ta Ta Ta Ta Ta Ta Ta Ta Ta Ta Ta Ta Ta Ta Ta Ta Ta Ta Ta Ta Ta Ta Ta Ta Ta Ta", "lowest_form_A": [[-2.94, 6.3, 0.2], [-2.94, 9.8, 1.61], [-1.47, 10.99, 26.83], [0.0, 0.46, 0.2], [-0.0, 3.95, 1.61], [1.47, 5.14, 26.83], [-0.0, 6.3, 0.2], [-0.0, 9.8, 1.61], [1.47, 10.99, 26.83], [2.94, 6.3, 0.2], [2.94, 9.8, 1.61], [4.4, 10.99, 26.83], [-1.47, 10.4, 0.21], [-2.94, 7.7, 1.79], [-1.47, 7.28, 27.57], [1.47, 4.55, 0.21], [0.0, 1.85, 1.79], [1.47, 1.44, 27.57], [1.47, 10.4, 0.21], [-0.0, 7.7, 1.79], [1.47, 7.28, 27.57], [4.4, 10.4, 0.21], [2.94, 7.7, 1.79], [4.4, 7.28, 27.57], [-1.47, 6.33, 2.81], [-2.94, 8.54, 3.99], [-1.47, 10.76, 5.22], [-2.94, 7.13, 6.48], [-1.47, 9.35, 7.73], [-2.93, 11.56, 8.96], [-1.48, 7.93, 10.21], [-2.94, 10.17, 11.48], [-1.47, 6.53, 12.52], [-2.92, 11.33, 14.49], [-2.96, 7.7, 15.87], [-1.45, 11.2, 17.14], [-2.94, 9.0, 18.32], [-1.47, 6.76, 19.55], [-2.94, 10.4, 20.8], [-1.47, 8.19, 22.06], [-2.94, 5.97, 23.3], [-1.47, 9.6, 24.56], [-2.94, 7.38, 25.84], [1.47, 0.49, 2.81], [0.0, 2.69, 3.99], [1.47, 4.91, 5.22], [0.0, 1.28, 6.48], [1.47, 3.5, 7.73], [-0.0, 5.71, 8.96], [1.47, 2.08, 10.23], [-0.0, 4.32, 11.48], [1.47, 0.71, 12.66], [-0.02, 5.49, 14.49], [0.03, 1.86, 15.87], [1.47, 5.35, 17.14], [0.0, 3.15, 18.32], [1.47, 0.92, 19.57], [-0.0, 4.56, 20.8], [1.47, 2.34, 22.06], [0.0, 0.12, 23.3], [1.47, 3.75, 24.56], [0.0, 1.54, 25.84], [1.47, 6.33, 2.81], [-0.0, 8.54, 3.99], [1.47, 10.76, 5.22], [-0.0, 7.13, 6.47], [1.47, 9.35, 7.73], [0.0, 11.56, 8.98], [1.47, 7.94, 10.21], [-0.02, 10.13, 11.52], [1.47, 6.62, 12.49], [-0.17, 11.03, 14.46], [-0.02, 7.68, 15.92], [1.47, 11.21, 17.11], [-0.01, 8.99, 18.31], [1.47, 6.77, 19.55], [0.0, 10.4, 20.8], [1.47, 8.19, 22.06], [-0.0, 5.97, 23.3], [1.47, 9.6, 24.56], [0.0, 7.38, 25.84], [4.4, 6.33, 2.81], [2.94, 8.54, 3.99], [4.4, 10.76, 5.22], [2.94, 7.13, 6.47], [4.4, 9.35, 7.73], [2.93, 11.56, 8.98], [4.41, 7.93, 10.21], [2.95, 10.13, 11.52], [4.41, 6.53, 12.52], [3.11, 11.03, 14.46], [2.96, 7.68, 15.92], [4.39, 11.2, 17.14], [2.95, 8.99, 18.31], [4.41, 6.76, 19.55], [2.94, 10.4, 20.8], [4.4, 8.19, 22.06], [2.94, 5.97, 23.3], [4.4, 9.6, 24.56], [2.94, 7.38, 25.84], [-1.47, 9.98, 3.14], [-2.94, 6.37, 4.37], [-1.47, 8.58, 5.64], [-2.94, 10.8, 6.88], [-1.47, 7.16, 8.14], [-2.94, 9.37, 9.4], [-1.47, 11.57, 10.63], [-2.93, 7.91, 11.89], [-1.54, 10.16, 13.26], [-1.46, 7.13, 14.48], [-2.94, 9.88, 16.12], [-1.49, 7.54, 17.46], [-2.93, 11.16, 18.7], [-1.47, 8.95, 19.97], [-2.94, 6.74, 21.22], [-1.47, 10.37, 22.47], [-2.94, 8.16, 23.73], [-1.47, 5.95, 24.96], [-2.94, 9.56, 26.25], [1.47, 4.13, 3.14], [0.0, 0.52, 4.37], [1.47, 2.73, 5.64], [-0.0, 4.95, 6.88], [1.47, 1.31, 8.15], [0.0, 3.52, 9.4], [1.47, 5.75, 10.6], [-0.01, 2.06, 11.89], [1.47, 4.66, 13.23], [1.47, 0.18, 15.16], [0.01, 4.03, 16.12], [1.47, 1.75, 17.49], [-0.01, 5.32, 18.7], [1.47, 3.11, 19.98], [0.0, 0.89, 21.22], [1.47, 4.52, 22.47], [0.0, 2.31, 23.73], [1.47, 0.1, 24.96], [0.0, 3.71, 26.25], [1.47, 9.98, 3.14], [0.0, 6.37, 4.37], [1.47, 8.58, 5.64], [0.0, 10.8, 6.89], [1.47, 7.16, 8.13], [0.0, 9.37, 9.4], [1.47, 11.58, 10.67], [-0.01, 7.96, 11.9], [1.47, 10.14, 13.19], [1.47, 7.22, 14.47], [-0.06, 9.72, 16.16], [1.47, 7.52, 17.45], [-0.01, 11.16, 18.72], [1.47, 8.95, 19.96], [0.0, 6.74, 21.22], [1.47, 10.37, 22.47], [0.0, 8.16, 23.73], [1.47, 5.95, 24.96], [0.0, 9.55, 26.25], [4.4, 9.98, 3.14], [2.94, 6.37, 4.37], [4.4, 8.58, 5.64], [2.94, 10.8, 6.89], [4.41, 7.16, 8.14], [2.94, 9.37, 9.4], [4.4, 11.57, 10.63], [2.95, 7.96, 11.9], [4.48, 10.16, 13.26], [4.4, 7.13, 14.48], [3.0, 9.72, 16.16], [4.42, 7.54, 17.46], [2.94, 11.16, 18.72], [4.41, 8.95, 19.97], [2.94, 6.74, 21.22], [4.4, 10.37, 22.47], [2.94, 8.16, 23.73], [4.4, 5.95, 24.96], [2.94, 9.56, 26.25], [1.47, 2.46, 14.28]], "top_of_the_easiest_route_A": [[-2.94, 6.3, 0.2], [-2.94, 9.8, 1.61], [-1.47, 10.99, 26.83], [0.0, 0.46, 0.2], [0.0, 3.95, 1.61], [1.47, 5.14, 26.83], [0.0, 6.3, 0.2], [0.0, 9.8, 1.61], [1.47, 10.99, 26.83], [2.94, 6.3, 0.2], [2.94, 9.8, 1.61], [4.4, 10.99, 26.83], [-1.47, 10.4, 0.21], [-2.94, 7.7, 1.79], [-1.47, 7.28, 27.57], [1.47, 4.55, 0.21], [0.0, 1.85, 1.79], [1.47, 1.44, 27.57], [1.47, 10.4, 0.21], [0.0, 7.7, 1.79], [1.47, 7.28, 27.57], [4.4, 10.4, 0.21], [2.94, 7.7, 1.79], [4.4, 7.28, 27.57], [-1.48, 6.34, 2.81], [-2.95, 8.54, 3.99], [-1.49, 10.77, 5.22], [-2.97, 7.14, 6.47], [-1.5, 9.36, 7.73], [-2.98, 11.58, 8.96], [-1.51, 7.95, 10.2], [-3.01, 10.18, 11.47], [-1.52, 6.54, 12.53], [-3.02, 11.26, 14.45], [-2.86, 7.79, 15.97], [-1.39, 11.15, 17.1], [-2.87, 9.01, 18.35], [-1.42, 6.75, 19.58], [-2.89, 10.39, 20.81], [-1.43, 8.17, 22.07], [-2.91, 5.96, 23.31], [-1.45, 9.59, 24.56], [-2.92, 7.38, 25.84], [1.46, 0.49, 2.81], [-0.02, 2.7, 3.99], [1.45, 4.92, 5.22], [-0.03, 1.29, 6.47], [1.43, 3.51, 7.72], [-0.05, 5.73, 8.96], [1.41, 2.1, 10.21], [-0.06, 4.33, 11.46], [1.39, 0.79, 12.58], [-0.06, 5.47, 14.52], [-0.12, 3.01, 13.88], [1.49, 5.32, 17.14], [0.04, 3.11, 18.29], [1.51, 0.92, 19.59], [0.04, 4.54, 20.81], [1.5, 2.33, 22.07], [0.02, 0.11, 23.31], [1.49, 3.74, 24.56], [0.01, 1.53, 25.84], [1.46, 6.34, 2.81], [-0.02, 8.54, 3.99], [1.44, 10.77, 5.22], [-0.03, 7.14, 6.47], [1.43, 9.36, 7.73], [-0.04, 11.57, 8.98], [1.42, 7.96, 10.21], [-0.08, 10.15, 11.52], [1.4, 6.58, 12.5], [-0.29, 10.87, 14.36], [0.01, 7.57, 15.95], [1.62, 11.2, 17.26], [0.03, 8.96, 18.32], [1.51, 6.74, 19.55], [0.04, 10.38, 20.81], [1.5, 8.17, 22.06], [0.02, 5.96, 23.31], [1.49, 9.59, 24.56], [0.01, 7.38, 25.84], [4.39, 6.34, 2.81], [2.92, 8.54, 3.99], [4.38, 10.77, 5.22], [2.91, 7.14, 6.47], [4.36, 9.36, 7.72], [2.89, 11.57, 8.98], [4.36, 7.96, 10.21], [2.87, 10.17, 11.53], [4.35, 6.6, 12.53], [2.77, 11.3, 14.58], [2.93, 7.69, 15.92], [4.44, 11.15, 17.15], [2.99, 8.96, 18.31], [4.46, 6.74, 19.54], [2.98, 10.37, 20.82], [4.44, 8.17, 22.06], [2.96, 5.96, 23.3], [4.42, 9.59, 24.56], [2.95, 7.38, 25.84], [-1.48, 9.98, 3.14], [-2.95, 6.38, 4.37], [-1.49, 8.59, 5.64], [-2.97, 10.81, 6.88], [-1.51, 7.18, 8.13], [-2.98, 9.39, 9.38], [-1.52, 11.6, 10.64], [-2.96, 7.94, 11.86], [-1.67, 10.12, 13.22], [-1.46, 7.16, 14.5], [-2.95, 9.9, 16.09], [-1.45, 7.5, 17.49], [-2.88, 11.15, 18.7], [-1.43, 8.93, 19.99], [-2.9, 6.72, 21.24], [-1.44, 10.36, 22.48], [-2.91, 8.15, 23.74], [-1.45, 5.94, 24.96], [-2.93, 9.55, 26.26], [1.46, 4.14, 3.14], [-0.02, 0.53, 4.37], [1.44, 2.74, 5.64], [-0.03, 4.96, 6.88], [1.43, 1.32, 8.14], [-0.05, 3.54, 9.38], [1.42, 5.76, 10.6], [-0.06, 2.13, 11.86], [1.3, 4.54, 13.2], [0.71, 0.18, 15.6], [-0.04, 4.04, 16.02], [1.58, 1.77, 17.55], [0.05, 5.28, 18.71], [1.51, 3.1, 19.99], [0.04, 0.87, 21.23], [1.5, 4.51, 22.48], [0.02, 2.3, 23.74], [1.48, 0.09, 24.96], [0.01, 3.7, 26.26], [1.46, 9.99, 3.14], [-0.02, 6.38, 4.37], [1.44, 8.59, 5.64], [-0.03, 10.81, 6.89], [1.43, 7.18, 8.13], [-0.04, 9.39, 9.4], [1.41, 11.61, 10.66], [-0.06, 7.97, 11.92], [1.4, 10.23, 13.26], [1.46, 7.16, 14.48], [-0.08, 9.58, 16.2], [1.51, 7.5, 17.46], [0.05, 11.15, 18.72], [1.51, 8.92, 19.97], [0.04, 6.72, 21.22], [1.5, 10.35, 22.48], [0.02, 8.15, 23.73], [1.48, 5.94, 24.96], [0.01, 9.55, 26.26], [4.4, 9.98, 3.14], [2.92, 6.38, 4.37], [4.38, 8.59, 5.64], [2.9, 10.81, 6.88], [4.36, 7.18, 8.14], [2.89, 9.39, 9.4], [4.35, 11.59, 10.62], [2.86, 7.98, 11.9], [4.3, 10.31, 13.29], [4.3, 7.38, 14.41], [2.94, 9.8, 16.13], [4.47, 7.52, 17.4], [3.01, 11.14, 18.76], [4.45, 8.92, 19.96], [2.98, 6.72, 21.22], [4.44, 10.35, 22.47], [2.96, 8.15, 23.73], [4.42, 5.94, 24.96], [2.94, 9.55, 26.26], [1.68, 2.07, 14.36]]}, "run_times": ["search for forms and paths on the learned potential PET-MAD (177 atoms): 8,953 s on 16 vCPUs (AMD EPYC).", "r²SCAN relaxations of forms, paths and saddles in the DFT code, 14 runs (177 atoms): 14 to 203 s each on one H100.", "force constants on the learned potential PET-MAD, from which DFT's optimiser starts, 11 runs (177 atoms): 41 to 167 s each on 8 vCPUs (AMD EPYC, Intel Xeon).", "search for forms and paths on the learned potential PET-MAD, 18 runs (129 to 177 atoms): 3 to 2,667 s each on 8 vCPUs (AMD EPYC, Intel Xeon).", "r²SCAN single point, with a search for lower electronic states, in the DFT code, 26 runs (129 to 433 atoms): 39 to 234 s each on one H100.", "PBEsol stresses of the perfect crystal, for its lattice, in the DFT code (2 atoms): 7 s on 16 vCPUs (AMD EPYC).", "PBEsol single point, with a search for lower electronic states, in the DFT code, 6 runs (129 to 177 atoms): 26 to 48 s each on one H100.", "RPBE stresses of the perfect crystal, for its lattice, in the DFT code (2 atoms): 10 s on 16 vCPUs (AMD EPYC).", "RPBE single point, with a search for lower electronic states, in the DFT code, 6 runs (129 to 177 atoms): 26 to 49 s each on one H100.", "r²SCAN single point, with a search for lower electronic states, in the DFT code, 2 runs (128 to 176 atoms): 491 to 1,677 s each on 16 vCPUs (AMD EPYC, Intel Xeon 6975P-C).", "PBEsol single point, with a search for lower electronic states, in the DFT code, 2 runs (128 to 176 atoms): 308 to 1,180 s each on 16 vCPUs (AMD EPYC, Intel Xeon 6975P-C).", "RPBE single point, with a search for lower electronic states, in the DFT code, 2 runs (128 to 176 atoms): 261 to 1,127 s each on 16 vCPUs (AMD EPYC, Intel Xeon 6975P-C).", "r²SCAN relaxations of forms, paths and saddles in the DFT code, 14 runs (129 atoms): 922 to 8,210 s each on 8 vCPUs (AMD EPYC, AMD EPYC 9755).", "r²SCAN relaxation (129 atoms): 434 s on 8 vCPUs (AMD EPYC 9755).", "r²SCAN relaxation (433 atoms): 50 s on one H100."]}